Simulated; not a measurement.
{"series": "Ti in place of Ga at the dislocations of GaSb", "what_changes": "the dislocation", "about": "These values are gathered from the members' own records, and the series may have further members that aren't given here. A pair of members is compared in the methods that have both. The methods disagree on it if two put it in opposite orders, each by more than any stated margin, and it's otherwise too close to tell if one is within that margin. Signs are counted likewise. A percentage is null where the mean size is within the margin. Agreement between methods doesn't show that they're right.", "quantities": [{"quantity": "the binding energy at the best place found, with the Fermi level at mid-gap unless a note says otherwise, in eV (positive for attraction)", "methods_and_checks": ["Plane-wave PAW DFT, on periodic arrays of dislocations 1 to 4 nm apart. r²SCAN relaxed the structures, and the other methods are single points. This kind of calculation missed its small check against measurements. In Si, r²SCAN binds neutral O 44% and neutral B 90% more strongly than measured, and neutral Au 53% more weakly, though measurements average over sites. A weaker check of sites, mostly against images of nitride alloys, passed with 9 of 10: in eight cases in GaN, AlN and diamond (four from one experiment) r²SCAN puts the solute on the observed side of the core, as its size alone would, and in GaN it picks the dislocation that gathers more Al, but not the one that gathers more Mg. Binding energies in other hosts, and the charge levels, are unchecked."], "members": [{"member": "90° Shockley partial (Ga core; double period)", "note": "Its record lists doubts.", "r²SCAN": 0.46, "HSE06": 0.46, "dielectric-dependent r²SCAN hybrid": 0.47}, {"member": "90° Shockley partial (Sb core; double period)", "note": "Its charge is −2 at the core and 0 in the perfect crystal. In r²SCAN the clean cell would itself take up charge at that Fermi level, so the neutral line isn't the true reference there. Its record lists other doubts.", "r²SCAN": 1.24, "HSE06": 1.18, "dielectric-dependent r²SCAN hybrid": 1.23}, {"member": "30° Shockley partial (Ga core)", "note": "Its record lists doubts.", "r²SCAN": 0.4, "HSE06": 0.41, "dielectric-dependent r²SCAN hybrid": 0.41}, {"member": "30° Shockley partial (Sb core)", "note": "Its charge is −1 at the core and 0 in the perfect crystal. Its record lists doubts.", "r²SCAN": 0.38, "HSE06": 0.47, "dielectric-dependent r²SCAN hybrid": 0.45}], "agreement": {"margin": 0.03, "all methods": {"on_each_member's_sign": {"agree": 4, "disagree": 0}, "on_each_pair's_order": {"agree": 4, "disagree": 0, "too_close_to_tell": 2}}, "HSE06 against r²SCAN": {"on_each_member's_sign": {"agree": 4, "disagree": 0}, "on_each_pair's_order": {"agree": 4, "disagree": 0, "too_close_to_tell": 2}, "mean_difference": 0.01, "mean_absolute_difference_as_percent_of_the_mean_size": 6.5, "mean_absolute_difference_in_changes_between_members_as_percent_of_their_mean_size": 17.4}, "dielectric-dependent r²SCAN hybrid against r²SCAN": {"on_each_member's_sign": {"agree": 4, "disagree": 0}, "on_each_pair's_order": {"agree": 4, "disagree": 0, "too_close_to_tell": 2}, "mean_difference": 0.02, "mean_absolute_difference_as_percent_of_the_mean_size": 4.0, "mean_absolute_difference_in_changes_between_members_as_percent_of_their_mean_size": 9.1}}}]}